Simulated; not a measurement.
{"formula": "Co2P3O10", "space_group": "P2_1/m", "property": "altermagnetism and spin splitting", "method": {"name": "r²SCAN+U (U = 2.3 eV on Co)", "program": "dft", "known_error": "Its classing of a given order agreed with a second analysis for all 137 antiferromagnets in our tests, so it is as sure as the calculated order and structure."}, "notes": ["These values belong to the calculated collinear order, which may well not be the real one, and another order would have others.", "The remaining notes are on the crystal's structure and ground state.", "In our tests on oxides, the gap in r²SCAN with a U missed measured ones by 0.5 eV on average, and was about as often too wide as too narrow.", "r²SCAN+U can choose the wrong magnetic order, or give one to a crystal that really has none."], "values": {"is_altermagnet": false, "largest_spin_moment_within_a_sphere_μB": 2.83, "best_other_order_less_best_altermagnet_meV_per_magnetic_atom": -78}, "structure": {"cell": {"a": 4.669, "b": 8.359, "c": 8.879, "beta": 98.58}, "sites": [["Co", "4f", 0.0514, 0.071, 0.3307], ["P", "2e", 0.3336, 0.25, 0.8129], ["P", "2e", 0.4751, 0.25, 0.1491], ["P", "2e", 0.6114, 0.25, 0.5399], ["O", "2e", 0.2993, 0.25, 0.4553], ["O", "2e", 0.5238, 0.25, 0.9759], ["O", "2e", 0.5956, 0.25, 0.7163], ["O", "2e", 0.7881, 0.25, 0.2346], ["O", "4f", 0.1702, 0.0977, 0.7874], ["O", "4f", 0.2266, 0.597, 0.4897], ["O", "4f", 0.3158, 0.0985, 0.1802]], "relaxed_in": "r²SCAN+U (U = 2.3 eV on Co)", "starting_structure": "a calculated one from the Alexandria database"}, "ground_state": {"method": "r²SCAN+U", "program": "dft", "energy_above_hull_meV_per_atom": 27, "magnetic_order": "antiferromagnetic", "kind_of_order_is_decided_in_this_method": false}, "notes_on_the_results": {"notes": ["In the calculated order, spins are parallel out to 3.33 Å, and opposed in all of the Co–Co pairs at 4.67 Å and in all at 4.92 Å. The real crystal's pattern can be another.", "It isn't an altermagnet, since a translation takes one spin's atoms to the other's, which makes the two spins' bands the same at every k-point. Of the orders that were searched, the best altermagnet lies 78 meV per Co higher. That compares the best order of each sort on the structure and k-points of the search's rougher runs, and so leaves out what each gains by relaxing."]}}